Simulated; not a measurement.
{"series": "The ions of MoHₙCl2, in the gas", "what_changes": "the number of H ligands, n", "about": "These values are gathered from the members' own records, and the series may have further members that aren't given here. A pair of members is compared in the methods that have both. The methods disagree on it if two put it in opposite orders, each by more than any stated margin, and it's otherwise too close to tell if one is within that margin. Signs are counted likewise. A percentage is null where the mean size is within the margin. Agreement between methods doesn't show that they're right.", "quantities": [{"quantity": "the vertical ionisation energy, in eV", "methods_and_checks": ["Single points in PySCF, in a triple-zeta basis with diffuse functions (quadruple zeta for CCSD(T)), on ωB97X-D3(BJ) structures, with a shared spin–orbit shift and, unless the value is vertical, zero-point energy. A member may never have been made. The check that follows covers only the members that are marked as within it. On 24 measured vertical ionisation energies of transition metals' compounds (d⁰ and d¹⁰ halides and oxides, metallocenes and two carbonyls), ωB97M-V is off by a mean of 0.22 eV (2.3%), which passes the limit of 5% that was set beforehand, as do its trends."], "members": [{"member": "MoCl2", "ωB97M-V": 8.88, "PBE0-D3(BJ)": 8.83, "r²SCAN-D4": 8.67, "B2GP-PLYP-D3(BJ)": 8.73, "CCSD(T)": 8.78}, {"member": "MoHCl2", "ωB97M-V": 9.07, "PBE0-D3(BJ)": 8.99, "r²SCAN-D4": 8.8, "B2GP-PLYP-D3(BJ)": 8.88, "CCSD(T)": 8.92}, {"member": "MoH2Cl2", "ωB97M-V": 9.13, "PBE0-D3(BJ)": 9.05, "r²SCAN-D4": 8.89, "B2GP-PLYP-D3(BJ)": 8.9, "CCSD(T)": 8.95}], "agreement": {"margin": 0.05, "all methods": {"on_each_member's_sign": {"agree": 3, "disagree": 0}, "on_each_pair's_order": {"agree": 2, "disagree": 0, "too_close_to_tell": 1}}, "PBE0-D3(BJ) against ωB97M-V": {"on_each_member's_sign": {"agree": 3, "disagree": 0}, "on_each_pair's_order": {"agree": 3, "disagree": 0}, "mean_difference": -0.07, "mean_absolute_difference_as_percent_of_the_mean_size": 0.8, "mean_absolute_difference_in_changes_between_members_as_percent_of_their_mean_size": 12.0}, "r²SCAN-D4 against ωB97M-V": {"on_each_member's_sign": {"agree": 3, "disagree": 0}, "on_each_pair's_order": {"agree": 3, "disagree": 0}, "mean_difference": -0.24, "mean_absolute_difference_as_percent_of_the_mean_size": 2.7, "mean_absolute_difference_in_changes_between_members_as_percent_of_their_mean_size": 24.0}, "B2GP-PLYP-D3(BJ) against ωB97M-V": {"on_each_member's_sign": {"agree": 3, "disagree": 0}, "on_each_pair's_order": {"agree": 2, "disagree": 0, "too_close_to_tell": 1}, "mean_difference": -0.19, "mean_absolute_difference_as_percent_of_the_mean_size": 2.1, "mean_absolute_difference_in_changes_between_members_as_percent_of_their_mean_size": 32.0}, "CCSD(T) against ωB97M-V": {"on_each_member's_sign": {"agree": 3, "disagree": 0}, "on_each_pair's_order": {"agree": 2, "disagree": 0, "too_close_to_tell": 1}, "mean_difference": -0.143, "mean_absolute_difference_as_percent_of_the_mean_size": 1.6, "mean_absolute_difference_in_changes_between_members_as_percent_of_their_mean_size": 32.0}}}, {"quantity": "the adiabatic ionisation energy, in eV", "methods_and_checks": ["Single points in PySCF, in a triple-zeta basis with diffuse functions (quadruple zeta for CCSD(T)), on ωB97X-D3(BJ) structures, with a shared spin–orbit shift and, unless the value is vertical, zero-point energy. A member may never have been made. Each ion has the lowest form that any start reached. Other isomers weren't searched for, and may lie lower. The check that follows covers only the members that are marked as within it. On 23 measured adiabatic ionisation energies of transition metals' compounds (small oxides, carbonyls, Cp compounds and three monofluorides), ωB97M-V is off by a mean of 0.22 eV (2.9%), which passes the limit of 5% that was set beforehand, as do its trends."], "members": [{"member": "MoCl2", "ωB97M-V": 8.69, "PBE0-D3(BJ)": 8.64, "r²SCAN-D4": 8.52, "B2GP-PLYP-D3(BJ)": 8.56, "CCSD(T)": 8.62}, {"member": "MoHCl2", "ωB97M-V": 8.84, "PBE0-D3(BJ)": 8.77, "r²SCAN-D4": 8.65, "B2GP-PLYP-D3(BJ)": 8.67, "CCSD(T)": 8.73}, {"member": "MoH2Cl2", "note": "MoH2Cl2⁺ has 1 new H–H contact at a bonding distance (0.79 Å). So this value isn't comparable with an intact ion's. The methods disagree on the spin of MoH2Cl2⁺: the doublet is lower in r²SCAN-D4, by up to 0.07 eV. The relaxed MoH2Cl2⁺ is taken as the quartet in every method.", "ωB97M-V": 8.72, "PBE0-D3(BJ)": 8.67, "r²SCAN-D4": 8.77, "B2GP-PLYP-D3(BJ)": 8.68, "CCSD(T)": 8.75}], "agreement": {"margin": 0.05, "all methods": {"on_each_member's_sign": {"agree": 3, "disagree": 0}, "on_each_pair's_order": {"agree": 1, "disagree": 1, "too_close_to_tell": 1}}, "PBE0-D3(BJ) against ωB97M-V": {"on_each_member's_sign": {"agree": 3, "disagree": 0}, "on_each_pair's_order": {"agree": 2, "disagree": 0, "too_close_to_tell": 1}, "mean_difference": -0.0567, "mean_absolute_difference_as_percent_of_the_mean_size": 0.6, "mean_absolute_difference_in_changes_between_members_as_percent_of_their_mean_size": 13.3}, "r²SCAN-D4 against ωB97M-V": {"on_each_member's_sign": {"agree": 3, "disagree": 0}, "on_each_pair's_order": {"agree": 1, "disagree": 1, "too_close_to_tell": 1}, "mean_difference": -0.103, "mean_absolute_difference_as_percent_of_the_mean_size": 1.6, "mean_absolute_difference_in_changes_between_members_as_percent_of_their_mean_size": 160.0}, "B2GP-PLYP-D3(BJ) against ωB97M-V": {"on_each_member's_sign": {"agree": 3, "disagree": 0}, "on_each_pair's_order": {"agree": 1, "disagree": 0, "too_close_to_tell": 2}, "mean_difference": -0.113, "mean_absolute_difference_as_percent_of_the_mean_size": 1.3, "mean_absolute_difference_in_changes_between_members_as_percent_of_their_mean_size": 86.7}, "CCSD(T) against ωB97M-V": {"on_each_member's_sign": {"agree": 3, "disagree": 0}, "on_each_pair's_order": {"agree": 1, "disagree": 0, "too_close_to_tell": 2}, "mean_difference": -0.05, "mean_absolute_difference_as_percent_of_the_mean_size": 0.8, "mean_absolute_difference_in_changes_between_members_as_percent_of_their_mean_size": 93.3}}}, {"quantity": "the adiabatic electron affinity, in eV", "methods_and_checks": ["Single points in PySCF, in a triple-zeta basis with diffuse functions (quadruple zeta for CCSD(T)), on ωB97X-D3(BJ) structures, with a shared spin–orbit shift and, unless the value is vertical, zero-point energy. A member may never have been made. Each ion has the lowest form that any start reached. Other isomers weren't searched for, and may lie lower. The check that follows covers only the members that are marked as within it. On 36 measured adiabatic electron affinities of transition metals' compounds (mostly oxides and carbonyls, with only two halides), ωB97M-V is off by a mean of 0.20 eV (9.8%), which passes the limit of 12% that was set beforehand, as do its trends."], "members": [{"member": "MoCl2", "ωB97M-V": 2.35, "PBE0-D3(BJ)": 2.38, "r²SCAN-D4": 2.34, "B2GP-PLYP-D3(BJ)": 2.36, "CCSD(T)": 2.45}, {"member": "MoHCl2", "ωB97M-V": 2.46, "PBE0-D3(BJ)": 2.4, "r²SCAN-D4": 2.33, "B2GP-PLYP-D3(BJ)": 2.39, "CCSD(T)": 2.49}, {"member": "MoH2Cl2", "ωB97M-V": 2.47, "PBE0-D3(BJ)": 2.37, "r²SCAN-D4": 2.28, "B2GP-PLYP-D3(BJ)": 2.35, "CCSD(T)": 2.46}], "agreement": {"margin": 0.05, "all methods": {"on_each_member's_sign": {"agree": 3, "disagree": 0}, "on_each_pair's_order": {"agree": 0, "disagree": 1, "too_close_to_tell": 2}}, "PBE0-D3(BJ) against ωB97M-V": {"on_each_member's_sign": {"agree": 3, "disagree": 0}, "on_each_pair's_order": {"agree": 0, "disagree": 0, "too_close_to_tell": 3}, "mean_difference": -0.0433, "mean_absolute_difference_as_percent_of_the_mean_size": 2.6, "mean_absolute_difference_in_changes_between_members_as_percent_of_their_mean_size": 108.3}, "r²SCAN-D4 against ωB97M-V": {"on_each_member's_sign": {"agree": 3, "disagree": 0}, "on_each_pair's_order": {"agree": 0, "disagree": 1, "too_close_to_tell": 2}, "mean_difference": -0.11, "mean_absolute_difference_as_percent_of_the_mean_size": 4.5, "mean_absolute_difference_in_changes_between_members_as_percent_of_their_mean_size": 150.0}, "B2GP-PLYP-D3(BJ) against ωB97M-V": {"on_each_member's_sign": {"agree": 3, "disagree": 0}, "on_each_pair's_order": {"agree": 0, "disagree": 0, "too_close_to_tell": 3}, "mean_difference": -0.06, "mean_absolute_difference_as_percent_of_the_mean_size": 2.7, "mean_absolute_difference_in_changes_between_members_as_percent_of_their_mean_size": 108.3}, "CCSD(T) against ωB97M-V": {"on_each_member's_sign": {"agree": 3, "disagree": 0}, "on_each_pair's_order": {"agree": 0, "disagree": 0, "too_close_to_tell": 3}, "mean_difference": 0.04, "mean_absolute_difference_as_percent_of_the_mean_size": 1.9, "mean_absolute_difference_in_changes_between_members_as_percent_of_their_mean_size": 91.7}}}, {"quantity": "the peak of the total cross section for ionisation by electrons, in Å²", "methods_and_checks": ["The binary-encounter-Bethe (BEB) model, on PySCF's Hartree–Fock orbitals with its threshold moved to DFT's ionisation energy, or on G₀W₀'s levels from ωB97X-D3(BJ). Both have core potentials beyond Ne. On 1 measured peak cross section of a transition metal's compound, BEB on Hartree–Fock's levels is off by 0.30 Å² (2.0%), but that is too few to judge."], "members": [{"member": "MoCl2", "BEB on Hartree–Fock's levels": 11.1, "BEB on G₀W₀'s levels": 12.7}, {"member": "MoHCl2", "BEB on Hartree–Fock's levels": 11.0, "BEB on G₀W₀'s levels": 12.7}, {"member": "MoH2Cl2", "BEB on Hartree–Fock's levels": 11.1, "BEB on G₀W₀'s levels": 12.9}], "agreement": {"BEB on G₀W₀'s levels against BEB on Hartree–Fock's levels": {"on_each_member's_sign": {"agree": 3, "disagree": 0}, "on_each_pair's_order": {"agree": 1, "disagree": 0, "too_close_to_tell": 2}, "mean_difference": 1.7, "mean_absolute_difference_as_percent_of_the_mean_size": 15.4, "mean_absolute_difference_in_changes_between_members_as_percent_of_their_mean_size": 200.0}}}, {"quantity": "the mean static electronic polarisability, in Å³", "methods_and_checks": ["ωB97M-V without its VV10 term, in PySCF, with all electrons in x2c-TZVPPall and diffuse functions. The polarisability is the electronic part alone, from the dipole in small static fields. The check that follows covers only the members that are marked as within it. On 16 measured polarisabilities (of hydrides, halides, three metallocenes and OsO4), ωB97M-V is off by a mean of 0.31 Å³ (3.6%), which passes the limit of 6% that was set beforehand, as do its trends."], "members": [{"member": "MoCl2", "ωB97M-V": 10.7}, {"member": "MoHCl2", "ωB97M-V": 10.8}, {"member": "MoH2Cl2", "ωB97M-V": 11.0}]}]}